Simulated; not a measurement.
{"formula": "CaCuAu3", "space_group": "I4mm", "property": "Mössbauer parameters", "of": {"nucleus": "197Au"}, "method": {"name": "r²SCAN", "program": "dft", "known_error": "Those of linear gold(I) were 11 to 38% too small, and those of square-planar gold(III) up to 1.9 mm/s off, most of all where the measured one is near zero."}, "notes": ["Spin–orbit coupling is left out, which can move the gradients at and beside Au. In our tests it moved some heavy elements' by next to nothing, and Bi's in Bi₂Se₃ by over half.", "The line was fitted to shifts from −1.47 to +2.45 mm/s, so one outside that range may be further off."], "structure": {"cell": {"a": 4.088, "c": 11.903}, "sites": [["Ca", "2a", 0, 0, 0], ["Cu", "2a", 0, 0, 0.4013], ["Au", "2a", 0, 0, 0.6063], ["Au", "4b", 0, 0.5, 0.2716]], "relaxed_in": "r²SCAN", "starting_structure": "a calculated one from the Alexandria database"}, "values": {"sites": {"Au1": {"isomer_shift_mm_per_s": null, "quadrupole_splitting_mm_per_s": -2.82, "Vzz_1e21_V_per_m2": -26.6, "asymmetry": 0, "Vzz_axis": "along c (towards a neighbouring Cu)"}, "Au2": {"isomer_shift_mm_per_s": null, "quadrupole_splitting_mm_per_s": 1.64, "Vzz_1e21_V_per_m2": 15.4, "asymmetry": 0.12, "Vzz_axis": "along c"}}}, "ground_state": {"method": "r²SCAN", "program": "dft", "energy_above_hull_meV_per_atom": 91, "magnetic_order": "none"}, "notes_on_the_results": {"notes": ["The parameters are for atoms at rest. Velocities are for the γ ray of 77.3 keV. The splitting has the sign of eQVzz, for the ground level's tabulated quadrupole moment Q of +547 mb (Stone, IAEA, INDC(NDS)-0833, 2021). A site's number counts its element's sites in the structure's order.", "At Au1 the isomer shift comes out as +4.70 mm/s.", "At Au2 the isomer shift comes out as +2.29 mm/s.", "By Löwdin's projections in the DFT code, Au1's d orbitals hold 9.74 electrons, and dxy + dx²−y² − (dxz + dyz)/2 − dz² is +0.03, with z along the axis of Vzz; Au2's d orbitals hold 9.75 electrons, and dxy + dx²−y² − (dxz + dyz)/2 − dz² is 0.00, with z along the axis of Vzz. These counts move charge from anions to cations, so they compare only between sites with like neighbours, and to about 0.03 electron. A positive imbalance makes Vzz more positive, but uneven p orbitals, which aren't counted, often outweigh it.", "The isomer shift is against a source in Pt, from the density at the nucleus by a straight line that is fitted to the measured shifts of 12 sites. It misses those by nearly a fifth of their range, so the shift isn't given as a value."]}, "run_times": {"this_property": ["r²SCAN single point with electric field gradients (5 atoms, 4,000 k-points): 1.8 min on 4 vCPUs (Intel Xeon).", "r²SCAN single point with electric field gradients on a coarser k-mesh as a check (5 atoms, 1,944 k-points): 24 s on 4 vCPUs (Intel Xeon).", "r²SCAN single point (5 atoms, 864 k-points): 29 s on 4 vCPUs (Intel Xeon).", "Together these used 11 vCPU-minutes."]}}